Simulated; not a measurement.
{"formula": "TiMnRh2", "space_group": "Fm-3m", "property": "magnetic moments under pressure", "method": {"name": "r²SCAN, from cells of slightly less and more volume with the shape and atoms relaxed, at 0 K", "program": "dft", "known_error": "In our tests of r²SCAN on three strongly magnetic metals, the net moment's fall with pressure was within 12% of the measured one in two of them, but three times too small in YFe₂, and in 29 crystals whose d ln m/d ln V was 1 or more, another meta-GGA found no magnetic order in half, and typically differed by a factor of two in the rest."}, "notes": ["The remaining notes are on the crystal's structure and ground state.", "r²SCAN can give a metal moments that are too large, or that the real one lacks, and can choose the wrong order."], "structure": {"cell": {"a": 6.12}, "sites": [["Ti", "4a", 0, 0, 0], ["Mn", "4b", 0.5, 0.5, 0.5], ["Rh", "8c", 0.25, 0.25, 0.25]], "relaxed_in": "r²SCAN", "starting_structure": "a calculated one from the Open Quantum Materials Database"}, "values": {"log_moment_slope_with_log_volume": 0.29, "hydrostatic_bulk_modulus_GPa": 197}, "ground_state": {"method": "r²SCAN", "program": "dft", "energy_above_hull_meV_per_atom": 0, "magnetic_order": "ferromagnetic"}, "notes_on_the_results": {"notes": ["With 2% less and more volume (steps of 0.02 in ln V), and the shape and atoms relaxed, in the same magnetic order, the pressure changes by +4.11 and −3.75 GPa, which is a bulk modulus of 197 GPa.", "The integral of the spin density's size, which is 1.31 μB per atom, changes by −0.58% when squeezed and by +0.59% when stretched, so d ln m/d ln V is 0.29. The net moment changes by −0.015 and +0.013 μB per formula unit."]}, "run_times": {"this_property": ["r²SCAN relaxation in a fixed cell, 3 runs (4 atoms, 15×15×15 k-mesh, spin-polarised, 1 step): 5 to 24 s each on 16 vCPUs, summing to 35 s."]}}